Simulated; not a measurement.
{"material": "amorphous SiO₂/largely crystalline HfO₂ with an oxide layer of 50% B and 50% Mo", "family": "dipole layers between amorphous silica and largely crystalline hafnia", "design": {"dopant": "Mo", "codopant": "B", "share": 50}, "added_cations_1e14_per_cm2": {"B": 3.63, "Mo": 3.63}, "method": "Learned potentials made this structure. NEP89 quenched the two films, and PET-MAD relaxed them, and then, with every mass set to 25 u, melted the middle of the stack at 5000 K, held it at 3200 K for 4.5 ps, cooled it to 1400 K in 9 ps and then to 100 K, and relaxed it. r²SCAN at 500 eV (PAW, Γ point, dipole correction) then relaxed it for up to 12 steps, towards 0.12 eV/Å. Atoms tagged 0 stayed where the potentials put them, and those tagged 2 moved as one body. The undoped stacks' and crystalline oxides' values were calculated beforehand in the DFT code, with the same PAW files. A threshold shift is the vacuum step of a blank, which is the same stack with a layer of HfO₂, less this stack's.", "check_against_measurements": "This method missed its check: for six elements, differences between mean shifts were 0.32 V off, where 0.25 was allowed and predicting no change gives 0.44. That supports a large change's direction, and not its size. The other quantities are unchecked. No measured shift was compared for B. No measured shift was compared for Mo.", "limits": "There is no silicon channel, gate metal or fixed charge, and the layer was put at the interface by hand. The potentials have no explicit long-range electrostatics. PET-MAD's energies favour large dipoles more than r²SCAN's do, so it probably exaggerates differences between layers. The slab's free faces can set its gap. The melt's height is fixed by an assumed volume for each oxide, which the added thickness mostly repeats.", "note": "This is one small glass. Its step scatters from glass to glass by 0.6 to 1.2 V, depending on the layer, so only the mean of many is a prediction. A state's shares are as the DFT code divides it among the atoms, and another division would give other shares.", "zero_of_the_shifts": "The blank only adds HfO₂ to HfO₂, which should shift nothing, yet its vacuum step lies 0.26 ± 0.05 V from that of the stack with no layer, for an unknown cause. So the zero of these shifts is unsure by about that much, and those from the blank were mostly more negative than the measured ones. This layer's mean shift is negative from the blank and positive from the stack with no layer, so the calculation doesn't show which way it moves a threshold.", "threshold_shift_of_all_cells_V": {"mean": -0.224, "standard_error": 0.072, "cells": 122, "mean_from_the_stack_with_no_layer": 0.048}, "r2SCAN": {"vacuum_step_hafnia_less_silica_eV": -1.585, "slab_gap_eV": 2.258, "highest_filled_state_shares": {"O": 0.95, "Si": 0.0, "Hf": 0.05, "Mo": 0.0, "B": 0.0}, "lowest_empty_state_shares": {"O": 0.39, "Si": 0.0, "Hf": 0.02, "Mo": 0.58, "B": 0.01}, "threshold_shift_V": -0.041, "largest_force_left_eV_per_angstrom": 0.081, "dopants": {"B": {"effective_coordination_number": 3.2, "oxygen_bond_angstrom": 1.398, "share_of_its_oxygens_on_Si": 0.23, "share_of_its_oxygens_on_Hf": 0.54}, "Mo": {"effective_coordination_number": 4.4, "oxygen_bond_angstrom": 1.811, "share_of_its_oxygens_on_Si": 0.06, "share_of_its_oxygens_on_Hf": 0.61}}, "Si_O_Si_bridges": 45, "oxygens_on_one_Si": 6, "O_O_bonds": 0}, "structure_from_the_learned_potentials": {"cell_angstrom": [10.5, 10.5, 30.0], "elements": "O Si O O O O O O O O O O O Si Si Si O O Si Si O O O O Si Si O Si Si O Si O Si O O O O Si O Si Si O O O Si O O O O O Si O O O O O O O Si O Si O Si O O Si Si Si Si O O O O Hf O O O Hf O O O Hf O O Hf O O Hf Hf O O Hf O O O O Hf O O O O Hf Hf O Hf O Hf Hf O Hf O O O Hf O O Hf O O Hf O O O Hf Hf O Hf O O O O Hf Hf O O Hf O O O O O Hf O O O O Mo O O B O O Mo Mo Mo O B O O O O B O O O O B O O O", "tags": "10011000111011110011001000001110011011000111110101101001111000011100110012112122211122112221111112212122222121121222112122112111221221122111222111111111111111111111111111", "positions_angstrom": [[8.407, 9.612, 12.059], [8.002, 7.991, 6.199], [7.133, 3.147, 7.57], [7.784, 6.711, 9.693], [1.407, 6.312, 10.897], [8.863, 3.274, 5.662], [6.727, 7.056, 5.812], [1.797, 2.548, 8.649], [10.14, 7.654, 12.284], [6.843, 7.175, 15.354], [6.438, 5.668, 13.268], [3.029, 1.208, 6.735], [0.701, 9.901, 11.45], [6.821, 10.028, 11.989], [9.811, 3.546, 13.022], [3.201, 5.923, 13.924], [7.755, 9.486, 5.537], [6.931, 1.698, 5.313], [5.49, 4.956, 12.13], [2.276, 10.217, 11.692], [6.109, 5.636, 7.945], [7.339, 0.576, 7.673], [0.397, 4.46, 9.475], [2.779, 5.827, 8.551], [5.842, 5.8, 6.358], [6.678, 1.872, 8.44], [9.803, 2.257, 8.118], [6.895, 0.259, 6.115], [4.661, 9.2, 9.781], [1.796, 6.563, 13.425], [0.611, 6.372, 12.339], [10.271, 7.116, 8.33], [10.006, 3.238, 6.799], [2.593, 1.315, 11.551], [5.92, 3.418, 11.945], [5.298, 10.439, 6.117], [5.661, 5.553, 10.643], [7.167, 2.47, 11.563], [10.113, 4.796, 7.245], [2.876, 5.554, 6.951], [8.895, 7.682, 8.988], [7.146, 2.131, 9.96], [8.612, 3.113, 11.986], [5.96, 9.861, 10.574], [9.819, 9.032, 11.497], [9.309, 3.054, 14.503], [8.03, 8.326, 7.784], [3.987, 5.163, 12.705], [1.516, 6.285, 6.366], [8.674, 9.622, 16.786], [1.619, 2.598, 11.516], [4.183, 9.732, 8.282], [6.878, 1.101, 12.356], [0.881, 2.665, 6.15], [4.234, 6.1, 6.227], [9.451, 8.809, 9.951], [6.126, 9.86, 16.237], [3.331, 9.387, 10.75], [1.845, 5.143, 9.867], [3.01, 3.944, 6.757], [10.464, 6.344, 6.906], [6.355, 4.455, 5.543], [4.367, 0.51, 7.32], [10.128, 5.131, 12.76], [0.304, 2.108, 10.636], [6.188, 6.422, 9.392], [2.219, 2.569, 7.069], [7.271, 3.165, 5.957], [0.324, 2.844, 9.238], [5.193, 7.708, 9.422], [9.401, 7.14, 5.9], [5.075, 1.674, 8.223], [3.52, 6.506, 17.383], [9.214, 10.108, 24.259], [3.974, 1.966, 21.021], [2.198, 7.649, 19.33], [5.713, 8.644, 22.866], [9.476, 5.597, 20.497], [2.213, 0.867, 22.679], [2.214, 3.392, 22.867], [7.464, 0.901, 24.635], [7.252, 0.531, 17.287], [1.99, 0.664, 15.35], [9.069, 4.227, 18.756], [7.462, 7.526, 23.155], [3.962, 6.152, 24.627], [7.33, 7.486, 20.855], [5.395, 8.627, 14.874], [2.214, 10.109, 24.26], [3.965, 8.96, 24.687], [9.212, 0.861, 22.676], [5.645, 0.554, 20.573], [7.436, 10.009, 21.186], [0.96, 4.508, 16.548], [7.606, 4.746, 20.782], [2.256, 1.162, 18.432], [7.476, 3.093, 19.368], [3.964, 0.902, 24.63], [2.214, 8.642, 22.868], [5.409, 4.983, 16.261], [5.714, 6.118, 22.674], [2.151, 6.096, 20.634], [3.963, 2.277, 23.16], [9.213, 3.387, 22.871], [5.714, 4.861, 24.256], [7.46, 3.711, 24.686], [3.962, 7.528, 23.157], [9.81, 5.314, 17.206], [7.462, 8.96, 24.682], [4.213, 8.356, 19.269], [7.449, 2.046, 21.058], [0.465, 3.708, 24.686], [0.705, 4.743, 20.528], [5.714, 10.11, 24.259], [9.215, 8.639, 22.868], [0.461, 6.15, 24.636], [9.25, 0.53, 20.57], [4.1, 7.13, 21.043], [9.217, 6.111, 22.675], [2.211, 1.019, 20.529], [2.208, 6.116, 22.677], [3.964, 3.711, 24.685], [9.849, 6.648, 18.733], [0.279, 8.438, 19.283], [0.463, 7.522, 23.161], [3.659, 9.676, 15.268], [5.955, 5.911, 20.534], [2.777, 4.749, 14.983], [0.464, 8.958, 24.687], [7.463, 6.152, 24.627], [8.676, 1.368, 18.846], [2.213, 4.86, 24.259], [7.462, 2.274, 23.161], [0.337, 7.256, 21.04], [3.53, 4.955, 19.664], [0.464, 2.274, 23.16], [5.713, 3.394, 22.865], [5.463, 6.771, 18.818], [6.131, 1.481, 18.805], [0.446, 1.93, 21.037], [5.716, 0.868, 22.678], [9.214, 4.859, 24.259], [0.461, 0.899, 24.631], [3.837, 10.0, 20.433], [5.879, 4.337, 18.938], [4.174, 7.017, 14.568], [10.088, 8.813, 16.088], [2.536, 9.896, 13.25], [0.647, 10.07, 20.328], [7.438, 8.897, 20.243], [10.467, 9.451, 14.573], [7.002, 3.552, 14.562], [3.073, 0.49, 16.942], [4.28, 5.099, 17.978], [6.693, 5.39, 15.138], [7.853, 1.952, 16.082], [2.246, 4.404, 16.165], [0.832, 9.136, 17.38], [3.728, 9.503, 17.729], [2.403, 3.894, 10.847], [8.799, 9.085, 19.622], [2.674, 10.25, 14.532], [6.2, 9.238, 19.442], [6.018, 9.228, 13.138], [9.962, 7.029, 16.006], [0.822, 2.905, 12.898], [8.055, 2.822, 15.048], [8.169, 5.069, 16.142], [4.365, 1.517, 16.661], [3.153, 3.904, 17.148]]}, "structure_after_r2SCAN": {"cell_angstrom": [10.5, 10.5, 30.0], "elements": "O Si O O O O O O O O O O O Si Si Si O O Si Si O O O O Si Si O Si Si O Si O Si O O O O Si O Si Si O O O Si O O O O O Si O O O O O O O Si O Si O Si O O Si Si Si Si O O O O Hf O O O Hf O O O Hf O O Hf O O Hf Hf O O Hf O O O O Hf O O O O Hf Hf O Hf O Hf Hf O Hf O O O Hf O O Hf O O Hf O O O Hf Hf O Hf O O O O Hf Hf O O Hf O O O O O Hf O O O O Mo O O B O O Mo Mo Mo O B O O O O B O O O O B O O O", "tags": "10011000111011110011001000001110011011000111110101101001111000011100110012112122211122112221111112212122222121121222112122112111221221122111222111111111111111111111111111", "positions_angstrom": [[8.567, 9.703, 12.013], [8.002, 7.991, 6.199], [7.133, 3.147, 7.57], [7.814, 6.701, 9.696], [1.476, 6.309, 10.908], [8.863, 3.274, 5.662], [6.727, 7.056, 5.812], [1.797, 2.548, 8.649], [10.262, 7.691, 12.313], [7.136, 7.269, 15.154], [6.654, 5.69, 13.149], [3.029, 1.208, 6.735], [0.849, 9.877, 11.382], [6.972, 10.063, 11.888], [9.953, 3.546, 12.971], [3.398, 6.04, 13.884], [7.755, 9.486, 5.537], [6.931, 1.698, 5.313], [5.621, 4.977, 12.09], [2.406, 10.236, 11.662], [6.109, 5.636, 7.945], [7.339, 0.576, 7.673], [0.415, 4.458, 9.508], [2.779, 5.827, 8.551], [5.842, 5.8, 6.358], [6.678, 1.872, 8.44], [9.803, 2.257, 8.118], [6.895, 0.259, 6.115], [4.76, 9.22, 9.755], [1.914, 6.535, 13.442], [0.716, 6.386, 12.36], [10.271, 7.116, 8.33], [10.006, 3.238, 6.799], [2.713, 1.327, 11.46], [6.025, 3.431, 11.964], [5.298, 10.439, 6.117], [5.716, 5.513, 10.584], [7.268, 2.496, 11.543], [10.113, 4.796, 7.245], [2.876, 5.554, 6.951], [8.895, 7.682, 8.988], [7.194, 2.162, 9.941], [8.725, 3.127, 11.953], [6.102, 9.899, 10.472], [9.95, 9.044, 11.473], [9.536, 2.994, 14.45], [8.03, 8.326, 7.784], [4.14, 5.26, 12.663], [1.516, 6.285, 6.366], [9.049, 9.719, 16.798], [1.733, 2.602, 11.442], [4.183, 9.732, 8.282], [6.97, 1.118, 12.313], [0.881, 2.665, 6.15], [4.234, 6.1, 6.227], [9.504, 8.78, 9.954], [6.508, 9.89, 16.135], [3.485, 9.386, 10.779], [1.878, 5.147, 9.858], [3.01, 3.944, 6.757], [10.464, 6.344, 6.906], [6.355, 4.455, 5.543], [4.367, 0.51, 7.32], [10.213, 5.154, 12.768], [0.38, 2.088, 10.628], [6.226, 6.422, 9.372], [2.219, 2.569, 7.069], [7.271, 3.165, 5.957], [0.327, 2.843, 9.24], [5.258, 7.719, 9.412], [9.401, 7.14, 5.9], [5.075, 1.674, 8.223], [4.138, 6.842, 17.367], [9.787, 10.368, 24.109], [4.539, 2.201, 20.884], [2.75, 7.888, 19.181], [6.287, 8.905, 22.716], [10.026, 5.855, 20.339], [2.787, 1.128, 22.529], [2.788, 3.653, 22.718], [8.037, 1.162, 24.485], [7.546, 0.535, 17.286], [2.357, 0.91, 15.26], [9.574, 4.484, 18.589], [8.036, 7.786, 23.006], [4.535, 6.412, 24.477], [7.865, 7.766, 20.701], [5.66, 8.706, 14.778], [2.787, 10.37, 24.111], [4.538, 9.22, 24.537], [9.785, 1.122, 22.526], [6.166, 0.789, 20.447], [7.963, 10.257, 21.033], [1.42, 4.799, 16.598], [8.16, 5.012, 20.632], [2.76, 1.448, 18.295], [8.026, 3.296, 19.204], [4.537, 1.162, 24.481], [2.787, 8.903, 22.718], [5.86, 5.147, 16.2], [6.288, 6.379, 22.524], [2.724, 6.346, 20.491], [4.537, 2.537, 23.01], [9.787, 3.648, 22.721], [6.287, 5.122, 24.106], [8.034, 3.972, 24.536], [4.535, 7.788, 23.008], [10.226, 5.597, 17.049], [8.036, 9.22, 24.532], [4.767, 8.568, 19.048], [8.049, 2.317, 20.921], [1.038, 3.969, 24.536], [1.277, 5.018, 20.336], [6.288, 10.371, 24.109], [9.788, 8.899, 22.718], [1.034, 6.41, 24.486], [9.799, 0.783, 20.426], [4.686, 7.465, 20.884], [9.79, 6.372, 22.525], [2.762, 1.267, 20.374], [2.781, 6.376, 22.527], [4.538, 3.972, 24.535], [10.336, 6.924, 18.577], [0.846, 8.692, 19.131], [1.036, 7.783, 23.011], [4.071, 9.985, 15.087], [6.503, 6.148, 20.398], [3.201, 4.88, 15.015], [1.038, 9.219, 24.537], [8.036, 6.413, 24.477], [9.172, 1.576, 18.717], [2.786, 5.12, 24.109], [8.036, 2.535, 23.011], [0.898, 7.506, 20.888], [4.249, 5.264, 19.667], [1.037, 2.534, 23.01], [6.287, 3.654, 22.715], [6.113, 7.02, 18.672], [6.592, 1.754, 18.72], [1.009, 2.18, 20.885], [6.29, 1.128, 22.529], [9.787, 5.12, 24.109], [1.035, 1.16, 24.481], [4.404, 10.234, 20.218], [6.457, 4.582, 18.759], [4.31, 7.226, 14.45], [10.453, 9.049, 15.964], [2.647, 9.988, 13.233], [1.229, 10.32, 20.166], [8.017, 9.156, 20.086], [10.669, 9.788, 14.465], [7.28, 3.606, 14.516], [3.526, 0.76, 16.793], [4.888, 5.372, 17.9], [7.1, 5.478, 14.978], [8.074, 1.985, 16.065], [2.704, 4.643, 16.235], [1.274, 9.364, 17.193], [4.2, 9.778, 17.57], [2.506, 3.9, 10.776], [9.393, 9.333, 19.534], [2.978, 10.467, 14.437], [6.83, 9.551, 19.163], [6.194, 9.203, 13.001], [10.358, 7.269, 15.798], [0.981, 2.957, 12.83], [8.287, 2.819, 15.018], [8.651, 5.233, 15.875], [4.83, 1.769, 16.494], [3.614, 4.219, 17.23]]}, "run_times": ["melt and quench of 2 cells with the learned potential PET-MAD, 64 runs (170 atoms): 2,168 to 5,358 s each on 4 vCPUs (AMD EPYC, Intel Xeon).", "r²SCAN relaxation, 128 runs (170 atoms): 112 to 1,341 s each on 16 vCPUs (AMD EPYC, Intel Xeon).", "HSE06 single point, 4 runs (170 atoms): 652 to 922 s each on 16 vCPUs (AMD EPYC, Intel Xeon)."]}